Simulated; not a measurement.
{"formula": "Sr2RuTaO6", "space_group": "C2/m", "property": "magnetic moments under pressure", "method": {"name": "r²SCAN, from cells of slightly less and more volume with the shape and atoms relaxed, at 0 K", "program": "dft", "known_error": "In our tests of r²SCAN on three strongly magnetic metals, the net moment's fall with pressure was within 12% of the measured one in two of them, but three times too small in YFe₂, and in 29 crystals whose d ln m/d ln V was 1 or more, another meta-GGA found no magnetic order in half, and typically differed by a factor of two in the rest."}, "notes": ["The values leave out spin–orbit coupling.", "The remaining notes are on the crystal's structure and ground state.", "Without a U, r²SCAN can turn an insulating oxide or halide with moments into a metal.", "The magnetic orders were compared without spin–orbit coupling, which is strong on Ru, and can change which is lowest.", "r²SCAN can give a metal moments that are too large, or that the real one lacks, and can choose the wrong order."], "caution": "Some of these results are doubtful; see the notes after them.", "values": {"log_moment_slope_with_log_volume": 0.02, "hydrostatic_bulk_modulus_GPa": 185}, "structure": {"cell": {"a": 9.75, "b": 5.601, "c": 5.684, "beta": 125.83}, "sites": [["Sr", "4i", 0.252, 0, 0.7495], ["Ru", "2a", 0, 0, 0], ["Ta", "2d", 0, 0.5, 0.5], ["O", "4i", 0.2524, 0, 0.203], ["O", "8j", 0.0255, 0.2526, 0.2803]], "relaxed_in": "r²SCAN", "starting_structure": "a calculated one, made by putting other elements into a structure from the Materials Project or the Crystallography Open Database and relaxing it with the learned potential PET-OMat"}, "ground_state": {"method": "r²SCAN", "program": "dft", "energy_above_hull_meV_per_atom": 15, "magnetic_order": "ferromagnetic"}, "notes_on_the_results": {"notes": ["With 2% less and more volume (steps of 0.02 in ln V), and the shape and atoms relaxed, in the same magnetic order, the pressure changes by +3.87 and −3.54 GPa, which is a bulk modulus of 185 GPa. Each 1% of volume changes a by 0.32%, b by 0.38% and c by 0.27%, and the angles too.", "The integral of the spin density's size, which is 0.12 μB per atom, changes by −0.07% when squeezed and by +0.03% when stretched, so d ln m/d ln V is 0.02. The net moment doesn't change.", "Its elastic constants didn't settle whether the structure is mechanically stable, and these results are for it with its symmetry kept."]}, "run_times": {"this_property": ["r²SCAN relaxation in a fixed cell, 9 runs (10 atoms, 700 k-points, spin-polarised): from 35 s (3 steps) to 54 s (4 steps) on 16 vCPUs (AMD EPYC), summing to 6.5 min."]}}